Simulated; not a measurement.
{"formula": "FeRhPt2", "space_group": "I4/mmm", "property": "relaxed structure and formation energy", "method": {"name": "r²SCAN", "program": "dft", "known_error": "On magnetic metals in our tests, it missed measured formation enthalpies by 0.08 eV per atom and volumes by 2% on average. Its competing phases and elements may have used any of our builds. Put on one zero, their energies agreed within 0.13 meV per atom in nine of ten, but about one magnetic run in fifty ended in another state."}, "notes": ["A learned potential took the relaxation's first steps, and DFT finished it. No distortion of lower symmetry was looked for, except any that an order of spins or orbitals brings, so the crystal may be unstable against one.", "The values with spin–orbit coupling rest on a further run, with no atom moved and the spins started along c. All the others leave it out.", "The hull is built from a list of measured and predicted phases of these elements, in the same method. Most of those were relaxed by a learned potential and then loosely by DFT, which in a few left the potential's cell as it was.", "In our tests the cohesive energies of 22 transition metals missed by 0.4 eV per atom on average, and a compound carries its elements' errors in proportion.", "The states at the Fermi level are averaged over about 0.1 eV.", "The formation energy is relative to ferromagnetic bcc Fe, fcc Rh and fcc Pt.", "r²SCAN puts the magnetic metals Cr, Fe and Co too low in energy beside many of their compounds, so one that has been made can seem unstable, most of all where that element is among its competing phases. In our tests, the formation energies of CoSb, Co₂P, Zr₂Co, HfCo₂, FeGe, FeSi and Cr₃Si lay about 0.1 to 0.2 eV per atom above measured ones, but those of Pt's alloys with Cr or Fe (CrPt₃, FePt, FePt₃ and Fe₃Pt) lay about as far below.", "The magnetic orders were compared without spin–orbit coupling, which is strong on Rh, and can change which is lowest.", "r²SCAN can give a metal moments that are too large, or that the real one lacks, and can choose the wrong order."], "caution": "Some of these results are doubtful; see the notes after them.", "structure": {"cell": {"a": 3.841, "c": 7.788}, "sites": [["Fe", "2a", 0, 0, 0], ["Rh", "2b", 0, 0, 0.5], ["Pt", "4d", 0, 0.5, 0.25]], "relaxed_in": "r²SCAN", "before_relaxation": {"source": "a calculated one from the Alexandria database", "space_group": "I4/mmm", "cell": {"a": 3.867, "c": 7.809}, "sites": [["Fe", "2a", 0, 0, 0], ["Rh", "2b", 0, 0, 0.5], ["Pt", "4d", 0, 0.5, 0.25]]}}, "values": {"formation_energy_eV_per_atom": -0.235, "energy_above_hull_meV_per_atom": 35, "cohesive_energy_eV_per_atom": 5.6, "band_gap_eV": 0.0, "states_at_fermi_level_per_eV_per_atom": 0.59, "unenhanced_sommerfeld_coefficient_mJ_per_K2_per_mol_of_atoms": 1.39, "density_g_per_cm3": 15.87, "volume_Å3_per_atom": 14.36, "magnetic_order": "ferromagnetic", "kind_of_order_is_decided_in_this_method": true, "net_moment_μB_per_formula_unit": 5.11, "formation_energy_with_spin_orbit_eV_per_atom": -0.228, "band_gap_with_spin_orbit_eV": 0.0, "states_at_fermi_level_with_spin_orbit_per_eV_per_atom": 0.62, "dimensions_of_bonding": 3, "is_polar": false, "nearest_neighbours_Å": {"Fe–Rh": 2.72, "Pt–Pt": 2.72}, "neighbours": {"Fe": "4 Rh at 2.72 Å and 8 Pt at 2.73 Å [cuboctahedron]", "Rh": "4 Fe at 2.72 Å and 8 Pt at 2.73 Å [cuboctahedron]", "Pt": "4 Pt at 2.72 Å, 4 Fe at 2.73 Å and 4 Rh at 2.73 Å [cuboctahedron]"}, "shortest_distances_of_other_pairs_Å": {"Fe–Fe": 3.84, "Rh–Rh": 3.84}, "lowest_mixture_of_other_formulas": [{"formula": "Fe2Rh3Pt3", "space_group": "Pmmm", "share_of_atoms": 0.667, "formation_energy_eV_per_atom": -0.242, "structure_is_from": "Alexandria"}, {"formula": "FePt3", "space_group": "Pm-3m", "share_of_atoms": 0.333, "formation_energy_eV_per_atom": -0.297, "structure_is_from": "the Materials Project"}], "energy_above_that_mixture_meV_per_atom": 26}, "notes_on_the_results": {"notes": ["The crystal lies 35 meV per atom above another structure of this formula, one from OQMD in space group P4/mmm. That structure has a formation energy of −0.270 eV per atom and 14.3 Å³ per atom, and is listed with 4 atoms in its primitive cell. On its own mesh of k-points, that structure's gap is zero in r²SCAN."]}, "run_times": {"relaxation_and_ground_state": ["The learned potential PET-OMat, first guess at the structure, which DFT may not use (4 atoms): 11 s on 4 vCPUs (AMD EPYC).", "r²SCAN single point, 10 runs: from 6 s (4 atoms, 800 k-points, light settings) to 82 s (16 atoms, 200 k-points, spin-polarised, light settings) on 4 vCPUs (Intel Xeon), summing to 4.4 min.", "r²SCAN single point, 2 runs (spin-polarised): 20 s (8 atoms, 500 k-points, light settings) and 32 s (16 atoms, 392 k-points) on 16 vCPUs (Intel Xeon).", "r²SCAN relaxation (4 atoms, 800 k-points, spin-polarised, 5 steps): 19 s on 4 vCPUs (Intel Xeon).", "r²SCAN relaxation, 3 runs (spin-polarised): from 19 s (4 atoms, 3,456 k-points, 4 steps) to 36 s (16 atoms, 196 k-points, 5 steps) on 16 vCPUs (Intel Xeon), summing to 81 s.", "r²SCAN single point with band energies (4 atoms, 3,456 k-points, bands at 301 k-points, spin-polarised): 23 s on 16 vCPUs (Intel Xeon).", "r²SCAN single point with density of states (4 atoms, 15×15×15 k-mesh, spin-polarised): 11 s on 16 vCPUs (AMD EPYC).", "r²SCAN+SOC single point with density of states (4 atoms, 15×15×15 k-mesh): 50 s on 16 vCPUs (Intel Xeon).", "Together these used 77 vCPU-minutes."]}}